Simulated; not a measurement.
{"series": "Reduction of Sn(IV) with 2 × chloride, at a net charge of q, to Sn(II), with a proton for each electron", "what_changes": "the net charge q, by protons", "about": "These values are gathered from the members' own records, and the series may have further members that aren't given here. A pair of members is compared in the methods that have both. The methods disagree on it if two put it in opposite orders, each by more than any stated margin, and it's otherwise too close to tell if one is within that margin. Signs are counted likewise. A percentage is null where the mean size is within the margin. Agreement between methods doesn't show that they're right.", "quantities": [{"quantity": "standard potential against the hydrogen electrode, in V, with 12 outer waters", "methods_and_checks": ["Single points in def2-TZVPD and SMD water, with any CCSD(T) in a local approximation (DLPNO) and near its basis limit, on B3LYP-D4's structures and vibrations of the lowest forms that a learned potential proposed, at 25 °C. Any CCSD(T) has ωB97M-V's outer waters. All methods share their arrangements, which scatter by about 6 kJ/mol a solute, so small differences between members may be chance. Against 76 potentials that were measured, or follow from measured constants, ωB97M-V's values with 12 outer waters were 0.20 V off on average (34% of their mean size), with a mean error of +0.12. The other methods' average misses were: PBE0-D3(BJ) 0.19, r²SCAN-D4 0.31, CCSD(T) 0.08 (on 12). Between like-charged cases that differ only in the ion or the ligand, the 104 changes were off by 35% of their measured mean size, and 96% of the 83 of 0.2 V or more had the right sign. Within one oxidation state, the 46 changes were off by 14% of their measured mean size, and 100% of the 35 of 0.2 V or more had the right sign. The check of ωB97M-V, whose marks were 0.3 V, 50% and 85%, was passed."], "members": [{"member": "q = 0", "note": "[SnCl₂(OH)₂(H₂O)₂] + 2 H⁺ + 2 e⁻ ⇌ [SnCl₂(H₂O)] + 3 H₂O.", "ωB97M-V": 0.19, "PBE0-D3(BJ)": 0.37, "r²SCAN-D4": 0.15, "CCSD(T)": 0.18}, {"member": "q = −1", "note": "[SnCl₂(OH)₃(H₂O)]⁻ + 2 H⁺ + 2 e⁻ ⇌ [SnCl₂(OH)]⁻ + 3 H₂O.", "ωB97M-V": 0.15, "PBE0-D3(BJ)": 0.3, "r²SCAN-D4": 0.1, "CCSD(T)": 0.14}], "agreement": {"margin": 0.05, "all methods": {"on_each_member's_sign": {"agree": 2, "disagree": 0}, "on_each_pair's_order": {"agree": 0, "disagree": 0, "too_close_to_tell": 1}}, "PBE0-D3(BJ) against ωB97M-V": {"on_each_member's_sign": {"agree": 2, "disagree": 0}, "on_each_pair's_order": {"agree": 0, "disagree": 0, "too_close_to_tell": 1}, "mean_difference": 0.165, "mean_absolute_difference_as_percent_of_the_mean_size": 97.1, "mean_absolute_difference_in_changes_between_members_as_percent_of_their_mean_size": null}, "r²SCAN-D4 against ωB97M-V": {"on_each_member's_sign": {"agree": 2, "disagree": 0}, "on_each_pair's_order": {"agree": 0, "disagree": 0, "too_close_to_tell": 1}, "mean_difference": -0.045, "mean_absolute_difference_as_percent_of_the_mean_size": 26.5, "mean_absolute_difference_in_changes_between_members_as_percent_of_their_mean_size": null}, "CCSD(T) against ωB97M-V": {"on_each_member's_sign": {"agree": 2, "disagree": 0}, "on_each_pair's_order": {"agree": 0, "disagree": 0, "too_close_to_tell": 1}, "mean_difference": -0.01, "mean_absolute_difference_as_percent_of_the_mean_size": 5.9, "mean_absolute_difference_in_changes_between_members_as_percent_of_their_mean_size": null}}}, {"quantity": "standard potential against the hydrogen electrode, in V, with no outer waters", "methods_and_checks": ["Single points in def2-TZVPD and SMD water, with any CCSD(T) in a local approximation (DLPNO) and near its basis limit, on B3LYP-D4's structures and vibrations of the lowest forms that a learned potential proposed, at 25 °C. Each species' form was chosen by ωB97M-V, allowing for outer waters, and so needn't be its lowest without them, or in another method. Against 76 potentials that were measured, or follow from measured constants, ωB97M-V's values with no outer waters were 0.47 V off on average (83% of their mean size), with a mean error of +0.43. The other methods' average misses were: PBE0-D3(BJ) 0.36, r²SCAN-D4 0.27, LC-ωPBE-D3(BJ) 0.44, CCSD(T) 0.29 (on 12). Between like-charged cases that differ only in the ion or the ligand, the 104 changes were off by 29% of their measured mean size, and 99% of the 83 of 0.2 V or more had the right sign. Within one oxidation state, the 46 changes were off by 18% of their measured mean size, and 100% of the 35 of 0.2 V or more had the right sign. The check of ωB97M-V, whose marks were 0.3 V, 50% and 85%, was missed."], "members": [{"member": "q = 0", "note": "[SnCl₂(OH)₂(H₂O)₂] + 2 H⁺ + 2 e⁻ ⇌ [SnCl₂(H₂O)] + 3 H₂O.", "ωB97M-V": 0.45, "PBE0-D3(BJ)": 0.54, "r²SCAN-D4": 0.36, "LC-ωPBE-D3(BJ)": 0.37, "CCSD(T)": 0.44}, {"member": "q = −1", "note": "[SnCl₂(OH)₃(H₂O)]⁻ + 2 H⁺ + 2 e⁻ ⇌ [SnCl₂(OH)]⁻ + 3 H₂O.", "ωB97M-V": 0.39, "PBE0-D3(BJ)": 0.47, "r²SCAN-D4": 0.29, "LC-ωPBE-D3(BJ)": 0.31, "CCSD(T)": 0.37}, {"member": "q = −2", "note": "[SnCl₂(OH)₄]²⁻ + 2 H⁺ + 2 e⁻ ⇌ [SnCl₂(OH)₂]²⁻ + 2 H₂O.", "ωB97M-V": 0.16, "PBE0-D3(BJ)": 0.22, "r²SCAN-D4": 0.07, "LC-ωPBE-D3(BJ)": 0.06, "CCSD(T)": 0.12}], "agreement": {"margin": 0.05, "all methods": {"on_each_member's_sign": {"agree": 3, "disagree": 0}, "on_each_pair's_order": {"agree": 3, "disagree": 0}}, "PBE0-D3(BJ) against ωB97M-V": {"on_each_member's_sign": {"agree": 3, "disagree": 0}, "on_each_pair's_order": {"agree": 3, "disagree": 0}, "mean_difference": 0.0767, "mean_absolute_difference_as_percent_of_the_mean_size": 23.0, "mean_absolute_difference_in_changes_between_members_as_percent_of_their_mean_size": 10.3}, "r²SCAN-D4 against ωB97M-V": {"on_each_member's_sign": {"agree": 3, "disagree": 0}, "on_each_pair's_order": {"agree": 3, "disagree": 0}, "mean_difference": -0.0933, "mean_absolute_difference_as_percent_of_the_mean_size": 28.0, "mean_absolute_difference_in_changes_between_members_as_percent_of_their_mean_size": 3.4}, "LC-ωPBE-D3(BJ) against ωB97M-V": {"on_each_member's_sign": {"agree": 3, "disagree": 0}, "on_each_pair's_order": {"agree": 3, "disagree": 0}, "mean_difference": -0.0867, "mean_absolute_difference_as_percent_of_the_mean_size": 26.0, "mean_absolute_difference_in_changes_between_members_as_percent_of_their_mean_size": 6.9}, "CCSD(T) against ωB97M-V": {"on_each_member's_sign": {"agree": 3, "disagree": 0}, "on_each_pair's_order": {"agree": 3, "disagree": 0}, "mean_difference": -0.0233, "mean_absolute_difference_as_percent_of_the_mean_size": 7.0, "mean_absolute_difference_in_changes_between_members_as_percent_of_their_mean_size": 10.3}}}]}